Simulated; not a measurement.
{"formula": "AlN", "space_group": "F-43m", "property": "barrier to an ion's migration", "of": {"ion": "Al", "charge": 3, "mechanism": "interstitial", "path": "the easiest"}, "method": {"name": "HSE06 in a supercell, on paths from nudged elastic bands in the learned potential PET-MAD", "program": "The DFT code, with UPET 0.3.1 and ASE 3.30 for the paths", "known_error": "In our tests on 21 barriers of charged defects in insulators, nearly all of them vacancies, HSE06 missed the measured one by 0.16 eV on average and was too low in 17, where r²SCAN missed by 0.13 eV; none of those had a charge of over 2, for which supercells err more."}, "notes": ["The barrier is the least energy, above the lowest form of one isolated interstitial, at which the hops that were found join into an endless path. The energy to make the interstitial, its binding to other defects, and zero-point motion are left out.", "The supercell has 54 atoms and repeats every 9.3 Å, with the crystal's lattice held. The interstitial is made by adding Al³⁺, against a uniform background charge, so no polaron goes with it. A real interstitial may take a lower charge than that. The lattice is r²SCAN's, and HSE06's own could give another barrier. The potential has no notion of charge, so its own energies may be those of another charge.", "The potential's own figures and the hops' lengths come from structures that the learned potential PET-MAD relaxed and DFT didn't. The potential was trained on r²SCAN, and has no notion of charge.", "HSE06 samples the supercell's whole zone with one special k-point.", "Within one search, any second potential only recalculates the energies, with no atom moved, and its figures aren't given here.", "Fixed settings of the search for hops, unless a run says otherwise: BFGS relaxes the defect's forms to 0.015 eV/Å or for 150 steps, whichever comes first. Each hop is first relaxed halfway along, in up to 5 of the roomiest ways past the atoms in between. Only hops that may bear on a barrier, and a few more, get a band, by one of those ways. Another way gets one only if its middle lies below that band's top, so a lower way can be missed. A band starts with 5 to 9 images between its ends, and has springs of 1 eV/Å² and the improved tangent. FIRE moves it to 0.3 eV/Å or for 25 steps, and then, with its top image climbing and looser limits for the others, to 0.04 eV/Å or for 80 steps. A band that passes a resting place is split there. A top image that hasn't settled is then moved on its own, by BFGS. A hop is given up if its ends relax to other places, if over 0.12 eV/Å is left on its top image, or if an atom jumps over 2.2 Å between images. In a larger cell BFGS relaxes each form and saddle to 0.01 eV/Å or for 110 steps, with a saddle kept from moving along its unstable mode, or along its band if none is found. It counts as lost there if its fastest atom's distance to one of its 4 nearest neighbours changes by over 0.3 Å. Any band still running 120 minutes into the search is stopped, and so is any relaxation at 180 minutes.", "Fixed settings of the denser bands in PET-MAD: up to 12 hops that still have no saddle, and may decide the easiest path or the barrier that was asked for, get such bands from two starts, and keep the lower. Those have 7 to 35 images between their ends, whatever number the run has set, and springs of 5 eV/Å². FIRE moves them whole for up to 250 steps, and only then do their top images climb, by BFGS. They are given up 220 minutes into the search, and in this potential the search's other two limits on time are 180 minutes longer than usual.", "Fixed settings of DFT's correction of a hop: it takes up to 10 quasi-Newton steps, which start from the potential's force constants and move no atom over 0.2 Å. They end once the next is predicted to change the energy by under 0.02 eV, or 0.06 after the last that is allowed, and that change is added. A saddle whose first forces reach 0.15 eV/Å (rms) is also tested by a step off it, if any step is left. HSE06 takes its own such steps after the semilocal functional's, from that one's geometry and force constants wherever it has settled the cell.", "The remaining notes are on the crystal's structure and ground state.", "The gap in r²SCAN is typically 20 to 30% too narrow, by our tests."], "caution": "Some of these results are doubtful; see the notes after them.", "values": {"barrier_eV": 2.58, "path_crosses_the_crystal": "in all three directions", "hops_calculated_in_DFT": [{"between": "two like interstitial sites", "atoms_move_by_Å": [2.19, 2.18], "saddle_above_the_lowest_form_eV": 2.58}, {"between": "two like interstitial sites", "length_Å": 3.09, "direction": "along ⟨110⟩", "saddle_above_the_lowest_form_eV": 3.27}, {"between": "two like interstitial sites", "atoms_move_by_Å": [3.78, 2.18], "saddle_above_the_lowest_form_eV": 3.36}, {"between": "two like interstitial sites", "atoms_move_by_Å": [2.18, 2.18], "saddle_above_the_lowest_form_eV": 3.46}], "neighbours_of_the_ion_that_moves_farthest": {"at_the_limiting_saddle": "4 N at 1.76 to 2.03 Å and 5 Al at 2.42 to 2.73 Å", "nearest_other_atom_there": "Al at 3.08 Å", "nearest_N_there_had_they_not_moved": "1.63 to 2.27 Å", "nearest_N_when_it_is_on_its_lattice_site": "4 at 1.89 Å"}, "by_the_learned_potential_alone": {"barrier_without_size_correction_eV": null, "energies_along_the_limiting_hop_without_size_correction_eV": [0.0, 1.02, 2.69, 2.9, 2.54, 0.9, 0.0], "limiting_hop_bows_by_Å": 0.0}}, "structure": {"cell": {"a": 4.37}, "sites": [["Al", "4a", 0, 0, 0], ["N", "4c", 0.25, 0.25, 0.25]], "relaxed_in": "r²SCAN", "starting_structure": "a calculated one from the Materials Cloud three-dimensional crystals database, as copied in the data set Massive Atomic Diversity"}, "ground_state": {"method": "r²SCAN", "program": "dft", "energy_above_hull_meV_per_atom": 24, "magnetic_order": "none"}, "notes_on_the_results": {"notes": ["As the potential relaxes it in this supercell, without DFT, the interstitial is at (0.00, 0.00, 0.50), with 4 N at 1.82 Å and 6 Al at 2.41 Å.", "The barrier isn't corrected for the strain between the defect and its periodic copies, which is often worth 0.1 eV. The potential's correction, from a cell of 324 atoms (16.1 Å), wasn't applied, since its energies shift there against each other by up to 0.86 eV, which is more than strain would explain, so the cell's size may matter more than usual. With the larger cell's energies, the potential's own barrier would go from 2.90 to 2.04 eV. No elastic band was run there, and its forms and saddles were only relaxed again, so one of them may have turned into another. By a sum over point charges, the charge's interaction with its copies makes the barrier too high by about 2.0 eV divided by the static permittivity, which wasn't calculated.", "For comparison, r²SCAN by the DFT code puts the limiting saddle 2.64 eV above the same form of the interstitial, in the same supercell, where HSE06 has 2.58.", "On the interstitial as r²SCAN had relaxed it, HSE06 found forces of 0.01 eV/Å (rms), for which the change from relaxing, under 0.02 eV, was only estimated. On the saddle as r²SCAN had relaxed it, HSE06 found forces of 0.05 eV/Å (rms), and took 2 steps, which moved atoms by up to 0.06 Å.", "The potential's own barrier has no value, since the top of a hop that may decide the barrier changes from 2.90 to 2.04 eV between supercells of 54 and 324 atoms. Taken as they stand, its energies give 2.90 eV in this supercell.", "The search follows a limited number of forms and hops, and can miss a lower path. Of 5 candidate hops, all were followed to a saddle, and 1 of those proved to be several hops in a row.", "The remaining notes are on the crystal's structure and ground state.", "The crystal lies 24 meV per atom above another structure of this formula, a measured one (COD 9008860) in space group P6_3mc."]}, "run_times": {"this_property": ["HSE06 single point, 8 runs: from 4 s (2 atoms, 5×5×5 k-mesh) to 17 s (55 atoms, 1 k-point, charged cell) on 16 vCPUs (AMD EPYC), summing to 1.7 min.", "r²SCAN single point, 14 runs: from 4 s (2 atoms, 5×5×5 k-mesh) to 11 s (55 atoms, 1 k-point, charged cell) on 4 vCPUs (AMD EPYC), summing to 2.1 min.", "The learned potential PET-MAD, relaxations and nudged elastic bands for an interstitial's hops, then single points of the smaller cell in PET-OMat (55 atoms, at least 5 paths, minima and saddles relaxed again with 325 atoms): 18 min on 16 vCPUs (AMD EPYC).", "The learned potential PET-MAD, finite-difference Hessian to precondition DFT's steps, 5 runs (55 atoms): 34 to 56 s each on 4 vCPUs (AMD EPYC), summing to 3.8 min.", "r²SCAN single point, 2 runs (55 atoms, 1 k-point, charged cell): 10 to 11 s each on 4 vCPUs (AMD EPYC).", "Together these used 5.7 vCPU-hours."]}}